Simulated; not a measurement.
{"formula": "Ba(PF6)Cl", "space_group": "R3m", "property": "electric field gradients and quadrupole couplings", "method": {"name": "r²SCAN", "program": "dft", "known_error": "In our tests on 74 crystals, 83 quadrupole couplings of various elements lay typically 10% from the measured ones, and within 25% four times in five, though small ones can be far off."}, "notes": ["The gradients are for atoms at rest. Vzz is the tensor's principal value of largest size. A coupling is the size of eQVzz/h, for the isotope's tabulated quadrupole moment Q (Stone, IAEA, INDC(NDS)-0833, 2021). A site's number counts its element's sites in the structure's order.", "The remaining notes are on the crystal's structure and ground state.", "The gap of a halide in r²SCAN is typically 25 to 35% too narrow, by our tests."], "structure": {"cell": {"a": 5.358, "c": 19.554}, "sites": [["Ba", "3a", 0, 0, 0], ["P", "3a", 0, 0, 0.1788], ["Cl", "3a", 0, 0, 0.676], ["F", "9b", 0.1415, 0.8585, 0.131], ["F", "9b", 0.1914, 0.8086, 0.8937]], "relaxed_in": "r²SCAN", "starting_structure": "a calculated one from the Alexandria database"}, "values": {"sites": {"Ba": {"Vzz_1e21_V_per_m2": -2.09, "asymmetry": 0.0, "isotope": "137Ba", "quadrupole_coupling_size_MHz": 11.9, "highest_NQR_line_MHz": 5.95}, "P": {"Vzz_1e21_V_per_m2": -0.2, "asymmetry": 0.0}, "Cl": {"Vzz_1e21_V_per_m2": -4.99, "asymmetry": 0.0, "Vzz_axis": "along c", "isotope": "35Cl", "quadrupole_coupling_size_MHz": 9.86, "highest_NQR_line_MHz": 4.93}, "F1": {"Vzz_1e21_V_per_m2": 19.0, "asymmetry": 0.14}, "F2": {"Vzz_1e21_V_per_m2": 19.8, "asymmetry": 0.03}}}, "ground_state": {"method": "r²SCAN", "program": "dft", "energy_above_hull_meV_per_atom": 5, "magnetic_order": "none"}, "notes_on_the_results": {"notes": ["By Löwdin's projections, Cl's p orbital along the axis of Vzz holds 1.91 electrons, and the two across it 1.82 each on average. These counts move charge from anions to cations, so they compare only between sites with like neighbours, and to about 0.03 electron. In our tests an imbalance of under 0.2 electron followed the gradient poorly.", "The remaining notes are on the crystal's structure and ground state.", "The crystal's relaxation began in space group P1 with 9 atoms in the primitive cell, and ended within 0.03 Å of the higher symmetry of space group R3m."]}, "run_times": {"this_property": ["r²SCAN single point with electric field gradients (9 atoms, 245 k-points): 10 s on 16 vCPUs (Intel Xeon).", "r²SCAN single point (9 atoms, 245 k-points): 13 s on 16 vCPUs (Intel Xeon).", "Together these used 6.1 vCPU-minutes."]}}